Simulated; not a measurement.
{"formula": "Pu2O(AsO4)2", "space_group": "C222_1", "property": "orbital make-up of the electronic states", "method": {"name": "r²SCAN+U (U = 1 eV on Pu), with Löwdin's projections of the states", "program": "dft", "known_error": "We haven't tested it with a U on an f shell, and without a U another choice of orbitals often changes a share by 10 to 60% of itself, and typically moves a centre by 0.1 eV, or by 0.3 for an early metal's d and 0.7 for a metal's p."}, "notes": ["The DFT code projects the states on free atoms' orbitals, made orthogonal by Löwdin's method, and our own script averages over energy, so counts and shares are approximate.", "A shell's centre is the mean energy of the middle 80% of its filled states, over all its element's atoms, and its marks are the means around their 10% and 90% points. Its count includes its share of the bonds, so a formally empty shell has one too.", "What a shell has below the lowest energy that is counted, as in the 2s bands of N, O and F, is left out, so its count can be short.", "Energies are from the valence-band top, and states are counted down to −12 eV, or −17 for As 4s. A shell may have gaps between its marks, so its centre is a mean and needn't be a level. Weight in a distant band can pull a mark far out, and the centre too.", "The U lowers the filled states of the shell that it acts on and raises the empty ones, so these figures depend on its size.", "In reality the 5f states of Pu are much changed by spin–orbit coupling and by correlation, which are left out, so their figures are only a rough guide.", "The shares of the highest filled and the lowest empty state are means over any states that are degenerate with them. Those within 0.3 eV can differ, since a flatter band nearby can outweigh that state.", "The rest of the states lies in shells that aren't named, such as most elements' outer s, or in no orbital, as between the atoms. Most metals' empty p shells aren't projected on, so their neighbours' counts and shares take in part of that weight.", "The d shell of Pu is wide enough to take in part of the neighbours' states, so its weight in the filled states can be too high.", "The remaining notes are on the crystal's structure and ground state.", "r²SCAN+U can choose the wrong magnetic order, or give one to a crystal that really has none."], "caution": "The crystal's structure or ground state is in some doubt; see the notes after the results.", "structure": {"cell": {"a": 7.127, "b": 9.325, "c": 12.853}, "sites": [["Pu", "8c", 0.237, 0.2026, 0.0645], ["As", "8c", 0.2317, 0.4008, 0.8559], ["O", "4a", 0.2596, 0, 0], ["O", "8c", 0.0633, 0.2977, 0.9138], ["O", "8c", 0.086, 0.1647, 0.4272], ["O", "8c", 0.1952, 0.4247, 0.1246], ["O", "8c", 0.2445, 0.13, 0.2292]], "relaxed_in": "r²SCAN+U (U = 1 eV on Pu)", "starting_structure": "a guess, made by putting other elements into another crystal's structure, and relaxing or resizing it with learned potentials"}, "values": {"filled_shells": {"Pu 6d": {"electrons_per_atom": 1.3, "centre_eV": -3.68, "lower_mark_eV": -6.5, "upper_mark_eV": -2.0}, "Pu 5f": {"electrons_per_atom": 4.7, "centre_eV": -1.5, "lower_mark_eV": -3.3, "upper_mark_eV": -0.4}, "As 4s": {"electrons_per_atom": 0.5, "centre_eV": -8.94, "lower_mark_eV": -9.3, "upper_mark_eV": -8.1}, "As 4p": {"electrons_per_atom": 1.1, "centre_eV": -5.44, "lower_mark_eV": -6.0, "upper_mark_eV": -3.5}, "O 2p": {"electrons_per_atom": 4.8, "centre_eV": -2.98, "lower_mark_eV": -6.1, "upper_mark_eV": -1.3}}, "shares_within_0.3_eV_of_the_valence_band_top_percent": {"Pu 5f": 59, "O 2p": 34, "Pu 6d": 2, "the rest": 4}, "shares_within_0.3_eV_of_the_conduction_band_bottom_percent": {"Pu 5f": 89, "O 2p": 6, "Pu 6d": 1, "the rest": 3}, "shares_of_the_highest_filled_state_percent": {"Pu 5f": 60, "O 2p": 35, "Pu 6d": 1, "the rest": 4}, "shares_of_the_lowest_empty_state_percent": {"Pu 5f": 92, "O 2p": 3, "Pu 6d": 1, "As 4s": 1, "the rest": 3}, "other_spins_edge_below_the_valence_band_top_eV": 1.16, "other_spins_edge_above_the_conduction_band_bottom_eV": 1.18, "top_and_bottom_have_opposite_spins": false}, "ground_state": {"method": "r²SCAN+U", "program": "dft", "energy_above_hull_meV_per_atom": 0, "magnetic_order": "ferromagnetic", "kind_of_order_is_decided_in_this_method": false}, "notes_on_the_results": {"notes": ["The remaining notes are on the crystal's structure and ground state.", "The crystal's relaxation began in space group Cmce with 26 atoms in the primitive cell, and didn't keep that symmetry.", "The ground state's moments on plutonium are the spins alone, without the orbital moments that spin–orbit coupling brings. The real moments on plutonium, and their order, may be quite different, or they may vanish.", "The magnetic order is undecided, since the lowest states are too close to rank with confidence.", "The electrons with a U may settle in several states, and this is the lowest that a search found in this cell. An order of f orbitals can distort a crystal far more here than it really does."]}, "run_times": {"this_property": ["r²SCAN+U single point with density of states (26 atoms, 75 k-points, 500-point k-mesh for the density of states, spin-polarised): 7.8 min on 16 vCPUs (Intel Xeon)."]}}